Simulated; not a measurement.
{"formula": "Sr2ZnF6", "space_group": "Cmce", "property": "Seebeck coefficient against doping and temperature", "of": {"carriers": "holes"}, "method": {"name": "Boltzmann equation at a constant relaxation time, on r²SCAN's bands with spin–orbit coupling", "program": "The DFT code and BoltzTraP2 26.3.1", "known_error": "In our only tests with gaps over 1 eV in r²SCAN, on three oxides and TiCoSb, whose gaps reach 2.2 eV, it fell short of all 14 measured coefficients, typically by a third."}, "notes": ["BoltzTraP2 interpolated the bands from 197 k-points that symmetry leaves distinct, and misses further points near the edges by about 1 meV.", "Each mass is that of one parabolic band with as many holes and the same conductivity or Seebeck coefficient.", "While one sign of carrier conducts, the coefficient depends on how the relaxation time changes with energy, and not on its length. The second set of values has scattering in proportion to the density of states, which in doped crystals missed measurements by more, nearly always falling short, and sometimes had the wrong sign.", "Doping only moves the Fermi level in the static crystal's bands, which is crude at 10²¹ per cm³. Phonon drag and polarons are left out, and whether the crystal can be so doped or so heated isn't calculated.", "The remaining notes are on the crystal's structure and ground state.", "The gap of a halide in r²SCAN is typically 25 to 35% too narrow, by our tests."], "caution": "Some of these results are doubtful; see the notes after them.", "values": {"net_doping_per_cm3": [1e+18, 1e+19, 1e+20, 1e+21], "seebeck_coefficient_microvolt_per_K": {"300 K": [816, 618, 419, 219], "600 K": [845, 647, 448, 247], "900 K": [860, 662, 463, 262]}, "seebeck_coefficient_with_scattering_by_density_of_states_microvolt_per_K": {"300 K": [803, 605, 410, 236], "600 K": [877, 678, 480, 281], "900 K": [894, 696, 497, 297]}, "seebeck_coefficient_by_axis_microvolt_per_K": {"a": {"300 K": [824, 626, 427, 225], "600 K": [851, 652, 454, 252], "900 K": [866, 667, 469, 267]}, "b": {"300 K": [726, 528, 331, 140], "600 K": [785, 587, 388, 189], "900 K": [807, 609, 410, 210]}, "c": {"300 K": [813, 615, 416, 216], "600 K": [842, 644, 445, 243], "900 K": [856, 658, 459, 258]}}, "conductivity_over_relaxation_time_1e18_per_ohm_m_s": {"300 K": [0.0043, 0.043, 0.43, 4.2], "600 K": [0.004, 0.04, 0.4, 4.0], "900 K": [0.0038, 0.038, 0.38, 3.7]}, "conductivity_over_relaxation_time_by_axis_1e18_per_ohm_m_s": {"a": {"300 K": [0.0059, 0.059, 0.59, 6.0], "600 K": [0.0058, 0.058, 0.58, 5.8], "900 K": [0.0056, 0.056, 0.56, 5.6]}, "b": {"300 K": [0.00035, 0.0035, 0.034, 0.25], "600 K": [0.00018, 0.0018, 0.018, 0.16], "900 K": [0.00013, 0.0013, 0.013, 0.12]}, "c": {"300 K": [0.0066, 0.066, 0.66, 6.5], "600 K": [0.006, 0.06, 0.6, 5.9], "900 K": [0.0056, 0.056, 0.56, 5.5]}}, "fermi_level_below_the_valence_band_top_eV": {"300 K": [-0.18, -0.12, -0.06, 0.01], "600 K": [-0.4, -0.29, -0.17, -0.04], "900 K": [-0.64, -0.46, -0.28, -0.09]}, "conductivity_mass_in_electron_masses": {"300 K": [6.6, 6.6, 6.6, 6.6], "600 K": [7.0, 7.0, 7.0, 7.1], "900 K": [7.4, 7.4, 7.4, 7.5]}, "seebeck_mass_in_electron_masses": {"300 K": [12, 12, 12, 11], "600 K": [7.6, 7.6, 7.6, 7.1], "900 K": [5.7, 5.7, 5.7, 5.4]}, "highest_power_factor_over_relaxation_time_1e10_W_per_m_K2_s": {"300 K": 20, "600 K": 24, "900 K": 26}, "doping_at_that_power_factor_per_cm3": {"300 K": 1e+21, "600 K": 1e+21, "900 K": 1e+21}, "seebeck_coefficient_at_that_power_factor_microvolt_per_K": {"300 K": 219, "600 K": 247, "900 K": 262}, "gap_of_these_bands_eV": 5.55}, "structure": {"cell": {"a": 5.466, "b": 15.97, "c": 5.764}, "sites": [["Sr", "8f", 0, 0.1586, 0.4989], ["Zn", "4a", 0, 0, 0], ["F", "8e", 0.25, 0.0414, 0.25], ["F", "8e", 0.25, 0.2428, 0.25], ["F", "8f", 0, 0.1147, 0.8986]], "relaxed_in": "r²SCAN", "starting_structure": "a calculated one from the Alexandria database"}, "ground_state": {"method": "r²SCAN", "program": "dft", "energy_above_hull_meV_per_atom": 31, "magnetic_order": "none"}, "notes_on_the_results": {"notes": ["The holes are so heavy that they may hop rather than move in bands, which the calculation assumes.", "The bands have a gap of 5.55 eV, against a gap of 5.55 eV without spin–orbit coupling.", "Within 0.3 eV of their top, the valence bands have maxima at the zone-boundary point k = (0, 1, 0) (one valley), at the zone-boundary point k = (0.5, 0.5, 0.5) (one valley, 0.04 eV lower) and at Γ (one valley, 0.20 eV lower). Here k is in the reciprocal axes of the conventional cell. Valleys with a barrier of under 15 meV between them count as one.", "The values without an axis are for grains of all orientations side by side. It can conduct under 5% as well along b as it does at best, so the coefficient there is of little use.", "The highest power factor is sought among the dopings of 10¹⁷ to 10²¹ per cm³ that give the coefficient the carriers' own sign, and leave the Fermi level within 0.5 eV of the gap. At 300, 600 and 900 K it is still rising at one of those limits."]}, "run_times": {"this_property": ["r²SCAN+SOC single point with band energies, 3 runs (18 atoms, 36 k-points): from 13 s (bands at 4 k-points) to 46 s (bands at 42 k-points) on 16 vCPUs, summing to 95 s.", "BoltzTraP2, band interpolation and Boltzmann transport (18 atoms, 7 bands, 197 irreducible k-points): 4 s on 4 vCPUs (AMD EPYC).", "BoltzTraP2, band interpolation and search for valleys (18 atoms, 7 bands, 197 irreducible k-points): 3 s on 4 vCPUs (AMD EPYC).", "Together these used 26 vCPU-minutes."]}}